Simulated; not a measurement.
{"material": "amorphous Al₀.₈Tm₀.₂O₁.₅ on GaAs", "family": "amorphous insulators on silicon, germanium and other cubic channels", "design": {"channel": "GaAs", "host": "Al", "guest": "Tm", "share": 0.2, "nitrogen": 0}, "what": "band alignment of amorphous Al₀.₈Tm₀.₂O₁.₅ and GaAs(001), as the mean of 10 stacks", "method": "A stack is periodic, with two abrupt interfaces on GaAs(001), and has no native oxide, interlayer or hydrogen. No fixed charge is added. Both of the channel's faces end in Ga. The insulator has just enough extra anions to take the electrons of the faces' cut bonds. The insulator was melted and quenched between the faces by the learned potential PET-MAD, with every mass set to 25 u, under restraints that keep the channel whole, its back bonds free of anions, the anions apart and the film unpolarised. Then r²SCAN relaxed it for up to about eight steps at one k-point, with the channel's inner planes held, and lined up the two sides by the potentials at their atoms. The insulator's edges are medians over 6 cells of the glass alone, which PET-MAD quenched and r²SCAN relaxed. They are from PBE0 with 1/ε∞ of exact exchange, in one snapshot of PET-MAD's zero-point and 300 K vibrations. The channel's edges are HSE06's at r²SCAN's lattice, with the valence edge raised as spin–orbit coupling raises r²SCAN's. The code is our DFT code, but for the channel's lattice and spin–orbit shift and the glass's ε∞, which are VASP's. VASP is version 6.6.1, in our patched build r9 for the channel, and our patched build r10 for the permittivity. Stacks and cells of the glass are tested by their structures, with limits of our own, and those that fail are left out of the means. A stack fails if no chain of bonds leads through its insulator, if it holds a molecule of N₂, or if it partly crystallised. A cell of the glass fails for either of the last two reasons, and also counts as partly crystallised if neighbouring cations' bond-order vectors q₆ overlap by over 0.5 on average. One with a bond between two anions is also run in r²SCAN on 2×2×2 k-points, and fails unless it has a gap of at least 0.5 eV there. Any that fail several tests are counted under only one. The method's own check against measurements was made without these tests. PET-MAD gives forces in two ways, as the gradient of its energy and by a quicker direct prediction, which needn't agree with it. The glass alone was quenched with the gradient. The stacks, and the glasses in the method's own check against measurements, were quenched with the direct forces. On average, the middles of the stacks' films are 95% as dense as the glass. The optical permittivity is from r²SCAN in VASP.", "check_against_measurements": {"summary": "This method failed its check, against internal photoemission from one group on 12 channels and photoemission from seven groups on silicon. Between channels, a change in the insulator's conduction edge over the channel's valence edge was 0.68 eV off (root mean square), where 0.5 was allowed and predicting no change gives 0.70. A change of insulator was 0.69 eV off for electrons, against 0.64, and 0.87 for holes, against 0.92. Without silica, both were about twice as far off as predicting no change. Against internal photoemission, the conduction edges of insulators other than silica lay 0.5 eV too low on silicon, on average, and 0.5 eV too high on germanium. Barriers for holes were 0.7 eV too high on average, and Al₂O₃'s and HfO₂'s on silicon 0.9 to 2.3 eV too high. Nine of the alloy channels weren't compared, SiGe among them. The channel's gap, which the barrier for electrons subtracts, is unchecked, as are the density, the permittivity and the bonds.", "properties": {}}, "known_limit": "Where our DFT code holds a lanthanide's 4f shell in the core, it uses pslibrary's PAW files with an added f projector. That projector was set by agreement with VASP, so a repeat in VASP isn't wholly independent.", "caveats": ["The potential feels no long-range field, and it sets where the ions near the interface end up, and so the interface's dipole. Melting eight pairs again in r²SCAN moved their mean barriers by up to 0.7 eV, and the standard errors leave that out.", "A stack has a gap if r²SCAN gives it over 0.3 eV at its one k-point. The others are averaged in, and the mean is unsound if they are the majority.", "The learned potential treated Tm as Lu. DFT has Tm with its 4f shell in the core, so the edges leave out any 4f levels.", "By our own rule, a cell is partly crystallised if its cations' strongest Bragg peak is over half a perfect crystal's. Glassy ones have 0.15 to 0.4 of it, and some lie between.", "The hybrid's gaps of these glasses can miss those of real films by about 2 eV either way. Silica's is 9.9 eV against a measured 8.9 (Afanas'ev and Stesmans, 2000)."], "against_photoemission": "This very pair wasn't compared. In the check's Al₂O₃ on GaAs, the insulator's conduction edge over the channel's valence edge is 0.12 eV below one group's measured value, and the barrier for holes is 1.19 eV above what follows from that group's gap of the insulator. This design may miss by another amount.", "percent_of_stacks_with_a_gap": 100.0, "channel_gap_ev": 1.231, "values": {"electron_barrier_ev": 2.492, "hole_barrier_ev": 3.218, "insulator_gap_ev": 6.942, "density_g_cm3": 4.412, "optical_permittivity": 2.915}, "standard_errors_of_sampling": {"electron_barrier_ev": 0.108, "hole_barrier_ev": 0.115, "insulator_gap_ev": 0.064, "density_g_cm3": 0.04, "optical_permittivity": 0.016}, "standard_deviation_between_stacks_ev": 0.325, "with_the_glass_edges_from": {"r2scan": {"electron_barrier_ev": 1.714, "hole_barrier_ev": 1.505}, "hse06": {"electron_barrier_ev": 1.958, "hole_barrier_ev": 2.317}, "dielectric_dependent_pbe0_at_rest": {"electron_barrier_ev": 2.602, "hole_barrier_ev": 3.33}}, "tests_of_the_structures": {"stacks": {"calculated": 10, "passed": 10}, "cells_of_the_glass": {"calculated": 6, "passed": 6}}, "definitions": "The barrier for holes is the channel's valence edge less the insulator's, and that for electrons is the insulator's conduction edge less the channel's. By our own rule, the glass's valence edge passes over one filled level for every 20 anions, which in oxides usually puts it 0.2 to 0.7 eV under the highest, and with nitrogen can put it further. Its conduction edge passes over up to as many empty levels that are spread over fewer than ten atoms.", "run_times": ["r²SCAN and HSE06 on the channel's crystal in our DFT code (8 atoms): 46 s on 16 vCPUs (Intel Xeon).", "melt and quench of the insulator on the channel with PET-MAD, 10 runs (250 atoms): 605 to 2,055 s each on 16 vCPUs (AMD EPYC, Intel Xeon).", "r²SCAN relaxation of the stack in our DFT code, 10 runs (250 atoms): 221 to 804 s each on 16 vCPUs (AMD EPYC, Intel Xeon).", "melt, quench and vibrations of the glass with PET-MAD, on its energy's gradient, 6 runs (115 atoms): 3,694 to 4,241 s each on 4 vCPUs (AMD EPYC).", "r²SCAN relaxation of the glass in our DFT code, 6 runs (115 atoms): 102 to 373 s each on 16 vCPUs (AMD EPYC, Intel Xeon).", "levels of the glass in our DFT code, once with HSE06 and twice with dielectric-dependent PBE0, 6 runs (115 atoms): 156 to 383 s each on 16 vCPUs (AMD EPYC, Intel Xeon)."]}